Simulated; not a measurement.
{"material": "amorphous SiO₂/largely crystalline HfO₂ with an oxide layer of 50% Al and 50% Dy", "family": "dipole layers between amorphous silica and largely crystalline hafnia", "design": {"dopant": "Al", "codopant": "Dy", "share": 50}, "added_cations_1e14_per_cm2": {"Al": 3.63, "Dy": 3.63}, "method": "Learned potentials made this structure. NEP89 quenched the two films, and PET-MAD relaxed them, and then, with every mass set to 25 u, melted the middle of the stack at 5000 K, held it at 3200 K for 4.5 ps, cooled it to 1400 K in 9 ps and then to 100 K, and relaxed it. r²SCAN in our DFT code at 500 eV (PAW, Γ point, dipole correction) then relaxed it for up to 12 steps, towards 0.12 eV/Å. Atoms tagged 0 stayed where the potentials put them, and those tagged 2 moved as one body. The undoped stacks' and crystalline oxides' values were calculated beforehand in our DFT code, with the same PAW files. A threshold shift is the vacuum step of a blank, which is the same stack with a layer of HfO₂, less this stack's. The learned potential is poor for open 4f shells, so it melted Y in place of Dy, and only the DFT relaxation tells the two apart. There Dy is trivalent, with its 4f electrons held in the core, so their levels are left out of the gap.", "check_against_measurements": "This method missed its check: for six elements, differences between mean shifts were 0.32 V off, where 0.25 was allowed and predicting no change gives 0.44. That supports a large change's direction, and not its size. The other quantities are unchecked. Measured with Al alone, in other stacks: +40 mV for each 10¹⁴/cm² (Suarez-Segovia et al., IEEE Electron Device Letters), and +0.12 V for 0.56 nm of its oxide (Zheng et al., IEEE Transactions on Electron Devices, 2022). Measured with Dy alone, in other stacks: about −0.25 V from a 1 nm cap, of which an unknown share reached the interface (Van Elshocht et al., Journal of Vacuum Science and Technology B 27, 209, 2009).", "limits": "There is no silicon channel, gate metal or fixed charge, and the layer was put at the interface by hand. The potentials have no explicit long-range electrostatics. PET-MAD's energies favour large dipoles more than r²SCAN's do, so it probably exaggerates differences between layers. The slab's free faces can set its gap. The melt's height is fixed by an assumed volume for each oxide, which the added thickness mostly repeats.", "note": "This is one small glass. Its step scatters from glass to glass by 0.6 to 1.2 V, depending on the layer, so only the mean of many is a prediction. A state's shares are as our DFT code divides it among the atoms, and another division would give other shares.", "caution": "Some of these results are doubtful; see the notes after them.", "zero_of_the_shifts": "The blank only adds HfO₂ to HfO₂, which should shift nothing, yet its vacuum step lies 0.26 ± 0.05 V from that of the stack with no layer, for an unknown cause. So the zero of these shifts is unsure by about that much, and those from the blank were mostly more negative than the measured ones. This layer's mean shift is negative from the blank and positive from the stack with no layer, so the calculation doesn't show which way it moves a threshold.", "threshold_shift_of_all_cells_V": {"mean": -0.203, "standard_error": 0.077, "cells": 127, "mean_from_the_stack_with_no_layer": 0.067}, "r2SCAN": {"vacuum_step_hafnia_less_silica_eV": -1.159, "slab_gap_eV": 4.225, "highest_filled_state_shares": {"O": 0.94, "Si": 0.0, "Hf": 0.05, "Al": 0.0, "Dy": 0.01}, "lowest_empty_state_shares": {"O": 0.54, "Si": 0.03, "Hf": 0.29, "Al": 0.02, "Dy": 0.12}, "threshold_shift_V": 0.132, "largest_force_left_eV_per_angstrom": 0.072, "dopants": {"Al": {"effective_coordination_number": 4.11, "oxygen_bond_angstrom": 1.778, "share_of_its_oxygens_on_Si": 0.6, "share_of_its_oxygens_on_Hf": 0.4}, "Dy": {"effective_coordination_number": 5.48, "oxygen_bond_angstrom": 2.281, "share_of_its_oxygens_on_Si": 0.55, "share_of_its_oxygens_on_Hf": 0.64}}, "Si_O_Si_bridges": 38, "oxygens_on_one_Si": 20, "O_O_bonds": 0}, "structure_from_the_learned_potentials": {"cell_angstrom": [10.5, 10.5, 29.0], "elements": "O Si O Si O O O O O O Si O Si O O O O Si O Si O O O Si O O Si O O O O Si Si Si O O Si O Si O O O O O O O Si Si Si O Si O Si Si O Si O O O O Si O Si Si O O O O O O Si O O Hf O O O O O O O Hf O O Hf O O Hf Hf Hf Hf O O O O O Hf O O O O O Hf O Hf Hf Hf O Hf O Hf Hf O O O Hf O Hf Hf O O O O Hf O O O O O O Hf O O Hf O O Hf O O Hf Hf O O O Al O O Dy Al O O O Al Dy O Al Dy O O Dy O O O O", "tags": "10001100010110110101101110011001111100011100111000100111100001000000010011211212221112221112221121211221212112211211211221221222211222112112221111111111111111111111", "positions_angstrom": [[0.525, 4.579, 12.52], [8.499, 0.38, 6.566], [6.005, 5.307, 8.158], [9.253, 5.872, 7.101], [6.379, 1.514, 12.269], [6.838, 3.486, 10.189], [2.183, 1.842, 8.347], [8.112, 10.235, 8.009], [0.698, 2.908, 6.427], [6.356, 8.979, 9.508], [9.8, 2.844, 7.274], [10.396, 6.115, 10.506], [0.965, 1.822, 9.448], [5.594, 0.103, 7.54], [1.018, 3.044, 10.516], [8.749, 1.841, 11.365], [1.512, 9.627, 8.016], [6.817, 8.334, 10.92], [10.091, 1.973, 8.61], [9.432, 7.284, 9.902], [4.394, 4.255, 9.958], [7.318, 10.379, 5.554], [6.656, 1.044, 9.782], [3.718, 4.673, 11.383], [7.437, 9.596, 11.809], [7.854, 5.862, 6.269], [1.434, 7.113, 6.252], [8.657, 7.852, 14.32], [2.61, 8.518, 9.988], [1.994, 0.681, 5.986], [9.397, 4.352, 7.64], [8.842, 9.327, 14.836], [1.37, 3.247, 12.072], [1.204, 5.744, 16.576], [8.062, 9.653, 16.254], [5.638, 7.768, 11.802], [5.011, 2.874, 6.351], [5.503, 6.865, 6.051], [4.252, 7.87, 6.059], [8.017, 7.27, 10.714], [0.837, 2.245, 13.249], [0.908, 0.567, 10.452], [9.069, 6.907, 8.365], [4.816, 9.271, 5.343], [10.175, 8.673, 10.178], [2.462, 5.744, 11.155], [7.235, 2.047, 10.9], [2.5, 8.381, 8.407], [2.096, 2.129, 6.742], [8.59, 2.023, 6.544], [0.951, 5.947, 11.7], [5.71, 4.23, 5.77], [5.738, 3.947, 9.035], [6.159, 6.082, 15.81], [7.675, 5.536, 15.558], [6.741, 0.063, 12.889], [0.851, 7.152, 15.722], [1.685, 7.072, 7.872], [0.053, 6.23, 6.133], [9.991, 10.393, 6.26], [1.025, 9.971, 6.486], [4.714, 5.288, 12.461], [6.66, 10.376, 8.722], [6.28, 5.552, 6.558], [3.852, 8.416, 7.526], [5.303, 1.534, 5.469], [3.381, 3.003, 6.317], [5.571, 2.79, 7.896], [1.128, 8.597, 5.657], [7.007, 2.387, 16.046], [5.718, 0.02, 5.917], [2.946, 6.941, 5.566], [9.903, 0.306, 18.026], [8.217, 9.656, 18.382], [6.415, 9.248, 21.837], [2.492, 5.797, 17.516], [1.319, 2.535, 19.33], [6.413, 4.001, 21.838], [2.956, 10.404, 17.978], [8.166, 3.675, 23.649], [8.165, 8.926, 23.65], [4.663, 5.116, 22.132], [4.744, 2.539, 19.916], [5.087, 4.863, 15.65], [10.159, 1.575, 19.588], [9.914, 9.249, 21.834], [1.172, 1.233, 23.597], [8.164, 10.364, 22.124], [3.074, 1.571, 19.511], [6.45, 0.522, 15.812], [5.158, 3.229, 16.685], [9.917, 1.275, 21.643], [4.666, 1.233, 23.596], [2.912, 4.002, 21.839], [4.678, 5.353, 19.99], [9.482, 3.624, 15.177], [4.666, 10.363, 22.125], [1.228, 9.525, 12.388], [1.162, 3.673, 23.657], [6.665, 8.49, 19.078], [0.686, 6.962, 12.935], [6.414, 6.525, 21.647], [2.914, 7.779, 23.228], [8.124, 5.702, 19.749], [2.914, 2.526, 23.224], [2.838, 6.182, 19.467], [9.915, 2.529, 23.225], [2.823, 9.648, 15.182], [2.952, 0.935, 16.222], [1.16, 8.926, 23.651], [1.164, 5.114, 22.131], [10.081, 6.377, 19.446], [6.433, 0.569, 17.974], [2.917, 1.279, 21.637], [5.114, 9.469, 16.404], [4.896, 9.366, 18.467], [4.66, 3.673, 23.652], [6.242, 6.47, 19.356], [1.518, 8.478, 14.054], [9.918, 3.998, 21.838], [8.157, 1.236, 23.594], [10.298, 5.478, 17.486], [1.17, 6.486, 23.601], [1.163, 10.365, 22.124], [8.136, 0.287, 20.027], [2.919, 6.529, 21.644], [2.913, 9.254, 21.842], [9.914, 6.525, 21.647], [8.166, 6.485, 23.602], [5.609, 7.233, 14.728], [6.597, 1.991, 19.558], [6.413, 1.276, 21.638], [4.666, 8.923, 23.65], [6.415, 7.777, 23.229], [2.974, 3.398, 12.123], [1.113, 5.172, 20.052], [9.915, 7.781, 23.226], [4.164, 7.677, 19.035], [8.572, 2.734, 19.076], [6.412, 2.528, 23.222], [8.166, 5.115, 22.129], [4.665, 6.482, 23.606], [1.162, 0.038, 20.038], [4.572, 10.498, 20.022], [4.484, 8.834, 14.836], [8.03, 0.164, 14.001], [1.29, 1.775, 15.856], [9.631, 5.87, 14.483], [0.602, 3.065, 14.966], [1.32, 7.562, 19.422], [5.631, 10.007, 13.94], [9.468, 8.15, 18.594], [1.224, 9.341, 10.624], [1.004, 9.299, 18.31], [4.696, 1.577, 15.445], [4.856, 6.886, 13.044], [8.405, 3.878, 17.081], [3.529, 2.43, 17.572], [6.365, 3.643, 18.196], [10.077, 0.576, 12.481], [6.149, 6.506, 17.372], [3.476, 7.843, 13.654], [1.286, 4.673, 15.351], [10.374, 9.802, 14.613]]}, "structure_after_r2SCAN": {"cell_angstrom": [10.5, 10.5, 29.0], "elements": "O Si O Si O O O O O O Si O Si O O O O Si O Si O O O Si O O Si O O O O Si Si Si O O Si O Si O O O O O O O Si Si Si O Si O Si Si O Si O O O O Si O Si Si O O O O O O Si O O Hf O O O O O O O Hf O O Hf O O Hf Hf Hf Hf O O O O O Hf O O O O O Hf O Hf Hf Hf O Hf O Hf Hf O O O Hf O Hf Hf O O O O Hf O O O O O O Hf O O Hf O O Hf O O Hf Hf O O O Al O O Dy Al O O O Al Dy O Al Dy O O Dy O O O O", "tags": "10001100010110110101101110011001111100011100111000100111100001000000010011211212221112221112221121211221212112211211211221221222211222112112221111111111111111111111", "positions_angstrom": [[0.557, 4.677, 12.44], [8.499, 0.38, 6.566], [6.005, 5.307, 8.158], [9.253, 5.872, 7.101], [6.46, 1.596, 12.197], [6.891, 3.527, 10.134], [2.183, 1.842, 8.347], [8.112, 10.235, 8.009], [0.698, 2.908, 6.427], [6.363, 8.966, 9.465], [9.8, 2.844, 7.274], [10.489, 6.2, 10.442], [0.97, 1.865, 9.436], [5.594, 0.103, 7.54], [1.065, 3.114, 10.46], [8.82, 1.896, 11.282], [1.512, 9.627, 8.016], [6.857, 8.345, 10.873], [10.091, 1.973, 8.61], [9.466, 7.331, 9.876], [4.419, 4.232, 9.968], [7.318, 10.379, 5.554], [6.69, 1.066, 9.755], [3.774, 4.709, 11.383], [7.485, 9.634, 11.704], [7.854, 5.862, 6.269], [1.434, 7.113, 6.252], [8.803, 7.961, 14.161], [2.6, 8.522, 9.986], [1.994, 0.681, 5.986], [9.397, 4.352, 7.64], [8.944, 9.42, 14.72], [1.394, 3.336, 12.014], [1.34, 5.894, 16.425], [8.151, 9.759, 16.112], [5.663, 7.795, 11.73], [5.011, 2.874, 6.351], [5.503, 6.865, 6.051], [4.252, 7.87, 6.059], [8.062, 7.283, 10.702], [0.851, 2.342, 13.182], [0.933, 0.622, 10.441], [9.069, 6.907, 8.365], [4.816, 9.271, 5.343], [10.17, 8.744, 10.125], [2.545, 5.783, 11.097], [7.307, 2.097, 10.828], [2.5, 8.381, 8.407], [2.096, 2.129, 6.742], [8.59, 2.023, 6.544], [1.044, 6.036, 11.63], [5.71, 4.23, 5.77], [5.738, 3.947, 9.035], [6.313, 6.279, 15.67], [7.808, 5.697, 15.415], [6.821, 0.131, 12.761], [0.977, 7.303, 15.594], [1.685, 7.072, 7.872], [0.053, 6.23, 6.133], [9.991, 10.393, 6.26], [1.025, 9.971, 6.486], [4.779, 5.33, 12.444], [6.66, 10.376, 8.722], [6.28, 5.552, 6.558], [3.852, 8.416, 7.526], [5.303, 1.534, 5.469], [3.381, 3.003, 6.317], [5.571, 2.79, 7.896], [1.128, 8.597, 5.657], [7.175, 2.555, 15.852], [5.718, 0.02, 5.917], [2.946, 6.941, 5.566], [10.036, 0.525, 17.826], [8.37, 9.861, 18.21], [6.58, 9.515, 21.64], [2.646, 5.959, 17.338], [1.46, 2.761, 19.097], [6.578, 4.268, 21.641], [3.119, 10.626, 17.817], [8.33, 3.942, 23.452], [8.33, 9.193, 23.453], [4.828, 5.382, 21.935], [4.88, 2.803, 19.738], [5.222, 5.083, 15.478], [10.305, 1.796, 19.389], [10.079, 9.516, 21.637], [1.336, 1.5, 23.4], [8.328, 10.631, 21.927], [3.227, 1.818, 19.311], [6.595, 0.697, 15.633], [5.329, 3.412, 16.441], [10.082, 1.542, 21.446], [4.83, 1.5, 23.399], [3.076, 4.269, 21.642], [4.84, 5.61, 19.805], [9.6, 3.765, 15.078], [4.83, 10.63, 21.928], [1.272, 9.602, 12.325], [1.327, 3.94, 23.46], [6.815, 8.716, 18.918], [0.82, 7.057, 12.854], [6.579, 6.792, 21.45], [3.078, 8.046, 23.032], [8.282, 5.917, 19.573], [3.078, 2.793, 23.027], [3.002, 6.418, 19.273], [10.079, 2.796, 23.028], [2.928, 9.8, 15.059], [3.139, 1.11, 16.042], [1.324, 9.193, 23.454], [1.329, 5.38, 21.934], [10.242, 6.607, 19.255], [6.591, 0.766, 17.773], [3.081, 1.546, 21.44], [5.223, 9.67, 16.244], [5.05, 9.595, 18.293], [4.825, 3.94, 23.456], [6.415, 6.712, 19.197], [1.616, 8.596, 13.992], [10.082, 4.265, 21.641], [8.322, 1.503, 23.397], [10.437, 5.646, 17.326], [1.335, 6.752, 23.404], [1.328, 10.632, 21.926], [8.296, 0.511, 19.841], [3.084, 6.796, 21.447], [3.077, 9.52, 21.645], [10.078, 6.792, 21.45], [8.331, 6.752, 23.405], [5.748, 7.416, 14.601], [6.71, 2.191, 19.367], [6.577, 1.542, 21.441], [4.83, 9.19, 23.453], [6.58, 8.044, 23.032], [2.994, 3.467, 12.133], [1.277, 5.416, 19.859], [10.079, 8.048, 23.029], [4.29, 7.92, 18.823], [8.7, 2.946, 18.916], [6.577, 2.795, 23.025], [8.331, 5.382, 21.932], [4.829, 6.749, 23.409], [1.312, 0.277, 19.834], [4.774, 10.775, 19.825], [4.586, 8.978, 14.708], [8.129, 0.238, 13.857], [1.46, 1.934, 15.739], [9.764, 5.959, 14.35], [0.708, 3.2, 14.875], [1.472, 7.79, 19.206], [5.704, 10.113, 13.798], [9.628, 8.369, 18.401], [1.223, 9.393, 10.576], [1.156, 9.537, 18.101], [4.855, 1.748, 15.226], [4.91, 6.943, 13.0], [8.52, 4.081, 16.956], [3.731, 2.614, 17.366], [6.482, 3.826, 17.979], [10.147, 0.653, 12.437], [6.317, 6.723, 17.218], [3.553, 7.923, 13.602], [1.404, 4.819, 15.202], [10.469, 9.935, 14.556]]}, "notes_on_the_results": {"known_limit": "Where our DFT code holds a lanthanide's 4f shell in the core, it uses pslibrary's PAW files with an added f projector. That projector was set by agreement with VASP, so a repeat in VASP isn't wholly independent. "}, "run_times": ["melt and quench of 2 cells with the learned potential PET-MAD, 64 runs (164 atoms): 2,225 to 6,183 s each on 4 vCPUs (AMD EPYC, Intel Xeon).", "r²SCAN relaxation in our DFT code, 128 runs (164 atoms): 113 to 864 s each on 16 vCPUs (AMD EPYC, Intel Xeon).", "HSE06 single point in our DFT code, 4 runs (164 atoms): 510 to 821 s each on 16 vCPUs (AMD EPYC, Intel Xeon)."]}